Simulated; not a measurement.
{"material": "monolayer α-In₂Se₃ (octahedral In down) on HfN(100)", "family": "contacts to monolayer semiconductors", "design": {"channel": "octa-down-In2Se3", "contact": "HfN", "face": null}, "system": "monolayer α-In₂Se₃ (octahedral In down) on HfN(100)", "channel": "α-In₂Se₃ (octahedral In down)", "contact": "HfN", "contact_structure": "rock salt", "contact_face": "(100)", "method": "One unstrained sheet on a slab of the contact, relaxed in r²SCAN+rVV10 by our DFT code, with 0.1 eV of Gaussian smearing, from a structure that the learned potential PET-MAD had chosen and relaxed. The free sheet's HSE06 band edges, with spin–orbit shifts from r²SCAN in VASP, are placed by the electrostatic potential at the sheet's innermost atoms. The values are the cells' weighted mean.", "check_against_measurements": {"summary": "Against published spectra of 18 monolayers on clean conductors (such as those of Bruix et al.), hole barriers were 0.20 eV off (root mean square, and 0.64 at worst), and the change from one channel to another 0.13 eV off, while three monolayer transistors' electron barriers (Xing et al. and Liu et al.) were 0.16 to 0.63 eV under the calculated ones. The change from one contact to another is much less sure: in those spectra it was 0.23 eV off, no better than predicting no change (0.20), and in devices, mostly of thicker flakes that were calculated as one sheet, it was 0.34 eV off against 0.42, a gain that rests on one laboratory's series, with only 5 of 14 large calculated changes measured at half their size or more. One more measured contact gave no result, as its relaxation didn't settle. A later comparison, with one spectrum each of MoSSe, WSSe, PtTe₂, phosphorene, arsenene and PbI₂ (such as that of Sakano et al.), was worse: their hole barriers were 0.38 eV off (0.73 for phosphorene), and a change of channel 0.41 eV, against 0.73 for predicting none. Beyond those, only the dichalcogenides of Mo and W, PtSe₂, InSe and GaSe were compared. The other properties, the metallic compounds and most of the other contacts weren't.", "properties": {"electron barrier": {"bar": "missed, with an error of 0.23 eV in a change of contact in spectra, against 0.20 for predicting no change, though it met the bar in devices and, over all the spectra, for a change of channel", "least_change_taken_as_resolved": "0.45 eV"}, "hole barrier": {"bar": "missed, with an error of 0.23 eV in a change of contact in spectra, against 0.20 for predicting no change, though it met the bar in devices and, over all the spectra, for a change of channel", "least_change_taken_as_resolved": "0.45 eV"}}, "failed": {"a barrier's change between two contacts, against spectra": "an error in a change of 0.23 eV, against a bar of 0.40 and 0.20 for predicting no change, though it beat that against devices"}}, "limits": "This is an ideal, clean and static contact to an undoped sheet, unlike a metal that is evaporated straight onto one. The free sheet's edges are moved rigidly, which leaves out the contact's screening of the gap and the mixing of their states. Barriers read from transistors can be far lower. Only pure Fe, Co and Ni have spin, and no charge density wave is looked for, though a contact's free top layer can relax into one. The sheet can shift one thin slab's work function by up to about 0.3 eV.", "notes": ["its edges are moved with the potential at its middle, so once carriers enter a band that lies on one side, the barriers can be off by about 0.3 eV"], "caution": "Some of these results are doubtful; see the notes after them.", "definitions": "The electron barrier is the sheet's conduction edge less the Fermi level, and the hole barrier the Fermi level less its valence edge. The spacing is between the two facing planes of atoms. The work of separation parts the two without letting either relax.", "free_sheet": {"structure": "α", "lattice_A": [4.028, 4.028], "ionisation_energy_eV": 6.893, "electron_affinity_eV": 5.355}, "values": {"electron_barrier_eV": -0.562, "hole_barrier_eV": 2.1, "work_function_of_slab_underside_eV": 2.295, "vacuum_level_change_on_adding_sheet_eV": 1.64, "rigid_work_of_separation_J_per_m2": 2.648, "spacing_between_outer_planes_A": 2.652}, "cells": [{"contact_thickness": "4 planes", "contact_strains": [-0.0106, -0.0421], "area_A2": 154.55, "weight": 0.5, "values": {"electron_barrier_eV": -0.51, "hole_barrier_eV": 2.048, "work_function_of_slab_underside_eV": 2.296, "vacuum_level_change_on_adding_sheet_eV": 1.716, "rigid_work_of_separation_J_per_m2": 2.836, "spacing_between_outer_planes_A": 2.626}, "largest_force_eV_per_A": 0.075, "structure_from_learned_potential": {"cell_A": [[0.0, 6.976, 0.0], [-22.153, -3.488, 0.0], [0.0, 0.0, 30.653]], "symbols": ["Se", "In", "Se", "In", "Se", "Se", "In", "Se", "In", "Se", "Se", "In", "Se", "In", "Se", "Se", "In", "Se", "In", "Se", "Se", "In", "Se", "In", "Se", "Se", "In", "Se", "In", "Se", "Se", "In", "Se", "In", "Se", "Se", "In", "Se", "In", "Se", "Se", "In", "Se", "In", "Se", "Se", "In", "Se", "In", "Se", "Se", "In", "Se", "In", "Se", "Hf", "Hf", "Hf", "Hf", "Hf", "Hf", "Hf", "Hf", "Hf", "Hf", "Hf", "Hf", "Hf", "Hf", "Hf", "Hf", "N", "N", "N", "N", "N", "N", "N", "N", "N", "N", "N", "N", "N", "N", "N", "N", "Hf", "Hf", "Hf", "Hf", "Hf", "Hf", "Hf", "Hf", "Hf", "Hf", "Hf", "Hf", "Hf", "Hf", "Hf", "Hf", "N", "N", "N", "N", "N", "N", "N", "N", "N", "N", "N", "N", "N", "N", "N", "N", "Hf", "Hf", "Hf", "Hf", "Hf", "Hf", "Hf", "Hf", "Hf", "Hf", "Hf", "Hf", "Hf", "Hf", "Hf", "Hf", "N", "N", "N", "N", "N", "N", "N", "N", "N", "N", "N", "N", "N", "N", "N", "N", "Hf", "Hf", "Hf", "Hf", "Hf", "Hf", "Hf", "Hf", "Hf", "Hf", "Hf", "Hf", "Hf", "Hf", "Hf", "Hf", "N", "N", "N", "N", "N", "N", "N", "N", "N", "N", "N", "N", "N", "N", "N", "N"], "positions_A": [[-21.006, 0.504, 23.635], [-20.975, 2.83, 22.422], [-20.991, 2.988, 19.864], [-19.021, 1.815, 18.282], [-20.913, 0.66, 16.791], [-16.943, 0.516, 23.627], [-16.972, 2.836, 22.4], [-17.051, 3.007, 19.839], [-15.091, 1.855, 18.268], [-17.127, 0.689, 16.728], [-18.968, 3.994, 23.653], [-18.975, 6.323, 22.442], [-19.013, 6.461, 19.884], [-17.076, 5.35, 18.169], [-19.043, 4.181, 16.75], [-12.877, 0.582, 23.355], [-12.938, 2.894, 22.079], [-12.874, 2.889, 19.547], [-10.661, 1.659, 17.148], [-13.471, 0.532, 16.693], [-14.888, 3.984, 23.495], [-14.954, 6.335, 22.363], [-15.081, 6.451, 19.807], [-13.095, 5.318, 18.257], [-15.152, 4.039, 16.744], [-8.917, 0.495, 23.466], [-8.901, 2.854, 22.298], [-9.01, 2.659, 19.773], [-6.791, 1.572, 18.366], [-8.201, -0.226, 16.518], [-10.964, 4.037, 23.402], [-10.884, 6.332, 22.132], [-10.928, 6.481, 19.588], [-8.943, 5.012, 18.457], [-11.241, 4.684, 16.498], [-4.841, 0.522, 23.369], [-4.903, 2.839, 22.152], [-4.881, 3.072, 19.618], [-2.784, 1.842, 18.307], [-4.631, 0.984, 16.649], [-6.861, 4.018, 23.46], [-6.906, 6.345, 22.222], [-6.749, 6.186, 19.673], [-5.154, 5.071, 17.076], [-7.847, 3.28, 16.642], [-0.898, 0.491, 23.524], [-0.848, 2.833, 22.371], [-0.799, 2.989, 19.806], [1.184, 1.837, 18.226], [-0.657, 0.605, 16.723], [-2.91, 4.047, 23.4], [-2.829, 6.347, 22.11], [-2.964, 6.371, 19.58], [-0.811, 5.368, 18.236], [-2.334, 4.056, 16.53], [-2.771, 5.633, 14.004], [-1.412, 2.848, 14.07], [-0.022, 0.024, 14.019], [-5.557, 4.338, 13.93], [-4.185, 1.491, 14.031], [-8.298, 3.048, 14.017], [-6.949, 0.193, 14.051], [-12.428, 4.595, 14.022], [-11.072, 1.75, 13.913], [-9.692, -1.091, 14.342], [-15.218, 3.314, 14.024], [-13.834, 0.458, 14.045], [-17.978, 1.951, 13.977], [-16.611, -0.843, 13.961], [-20.771, 0.654, 14.03], [-19.368, -2.202, 14.011], [-21.467, -1.412, 13.933], [-20.081, 2.717, 13.933], [-18.698, -0.118, 13.924], [-2.108, 0.758, 13.899], [-0.684, 4.917, 13.887], [-4.862, -0.583, 13.886], [-3.509, 3.567, 13.844], [-9.023, 0.98, 13.845], [-7.635, 5.11, 13.834], [-6.242, 2.267, 13.876], [-11.734, -0.308, 13.874], [-10.34, 3.816, 13.83], [-14.51, -1.602, 13.896], [-13.132, 2.535, 13.932], [-17.289, 4.042, 13.922], [-15.886, 1.229, 13.898], [-2.077, 0.763, 11.631], [-0.692, 4.905, 11.631], [-21.461, -1.417, 11.631], [-4.846, -0.545, 11.631], [-3.461, 3.597, 11.631], [-7.615, 5.123, 11.631], [-6.231, 2.289, 11.631], [-11.769, -0.327, 11.631], [-10.384, 3.815, 11.631], [-9.0, 0.981, 11.631], [-14.538, -1.635, 11.631], [-13.153, 2.507, 11.631], [-17.307, 4.033, 11.631], [-15.922, 1.199, 11.631], [-20.076, 2.725, 11.631], [-18.692, -0.109, 11.631], [-20.768, 0.654, 11.776], [-19.384, -2.18, 11.776], [-17.999, 1.962, 11.776], [-1.385, 2.834, 11.776], [0.0, 0.0, 11.776], [-4.154, 1.526, 11.776], [-2.769, 5.668, 11.776], [-8.307, 3.052, 11.776], [-6.923, 0.218, 11.776], [-5.538, 4.36, 11.776], [-11.076, 1.744, 11.776], [-9.692, -1.09, 11.776], [-13.846, 0.436, 11.776], [-12.461, 4.578, 11.776], [-16.615, -0.872, 11.776], [-15.23, 3.27, 11.776], [-1.385, 2.834, 9.423], [0.0, 0.0, 9.423], [-20.768, 0.654, 9.423], [-4.154, 1.526, 9.423], [-2.769, 5.668, 9.423], [-6.923, 0.218, 9.423], [-5.538, 4.36, 9.423], [-11.076, 1.744, 9.423], [-9.692, -1.09, 9.423], [-8.307, 3.052, 9.423], [-13.846, 0.436, 9.423], [-12.461, 4.578, 9.423], [-16.615, -0.872, 9.423], [-15.23, 3.27, 9.423], [-19.384, -2.18, 9.423], [-17.999, 1.962, 9.423], [-20.076, 2.725, 9.34], [-18.692, -0.109, 9.34], [-17.307, 4.033, 9.34], [-0.692, 4.905, 9.34], [-21.461, -1.417, 9.34], [-3.461, 3.597, 9.34], [-2.077, 0.763, 9.34], [-7.615, 5.123, 9.34], [-6.231, 2.289, 9.34], [-4.846, -0.545, 9.34], [-10.384, 3.815, 9.34], [-9.0, 0.981, 9.34], [-13.153, 2.507, 9.34], [-11.769, -0.327, 9.34], [-15.922, 1.199, 9.34], [-14.538, -1.635, 9.34], [-0.692, 4.905, 7.209], [-21.461, -1.417, 7.209], [-20.076, 2.725, 7.209], [-3.461, 3.597, 7.209], [-2.077, 0.763, 7.209], [-6.231, 2.289, 7.209], [-4.846, -0.545, 7.209], [-10.384, 3.815, 7.209], [-9.0, 0.981, 7.209], [-7.615, 5.123, 7.209], [-13.153, 2.507, 7.209], [-11.769, -0.327, 7.209], [-15.922, 1.199, 7.209], [-14.538, -1.635, 7.209], [-18.692, -0.109, 7.209], [-17.307, 4.033, 7.209], [-19.384, -2.18, 7.0], [-17.999, 1.962, 7.0], [-16.615, -0.872, 7.0], [-22.153, -3.488, 7.0], [-20.768, 0.654, 7.0], [-2.769, 5.668, 7.0], [-1.385, 2.834, 7.0], [-6.923, 0.218, 7.0], [-5.538, 4.36, 7.0], [-4.154, 1.526, 7.0], [-9.692, -1.09, 7.0], [-8.307, 3.052, 7.0], [-12.461, 4.578, 7.0], [-11.076, 1.744, 7.0], [-15.23, 3.27, 7.0], [-13.846, 0.436, 7.0]]}, "structure_after_dft": {"cell_A": [[0.0, 6.976, 0.0], [-22.153, -3.488, 0.0], [0.0, 0.0, 30.653]], "symbols": ["Se", "In", "Se", "In", "Se", "Se", "In", "Se", "In", "Se", "Se", "In", "Se", "In", "Se", "Se", "In", "Se", "In", "Se", "Se", "In", "Se", "In", "Se", "Se", "In", "Se", "In", "Se", "Se", "In", "Se", "In", "Se", "Se", "In", "Se", "In", "Se", "Se", "In", "Se", "In", "Se", "Se", "In", "Se", "In", "Se", "Se", "In", "Se", "In", "Se", "Hf", "Hf", "Hf", "Hf", "Hf", "Hf", "Hf", "Hf", "Hf", "Hf", "Hf", "Hf", "Hf", "Hf", "Hf", "Hf", "N", "N", "N", "N", "N", "N", "N", "N", "N", "N", "N", "N", "N", "N", "N", "N", "Hf", "Hf", "Hf", "Hf", "Hf", "Hf", "Hf", "Hf", "Hf", "Hf", "Hf", "Hf", "Hf", "Hf", "Hf", "Hf", "N", "N", "N", "N", "N", "N", "N", "N", "N", "N", "N", "N", "N", "N", "N", "N", "Hf", "Hf", "Hf", "Hf", "Hf", "Hf", "Hf", "Hf", "Hf", "Hf", "Hf", "Hf", "Hf", "Hf", "Hf", "Hf", "N", "N", "N", "N", "N", "N", "N", "N", "N", "N", "N", "N", "N", "N", "N", "N", "Hf", "Hf", "Hf", "Hf", "Hf", "Hf", "Hf", "Hf", "Hf", "Hf", "Hf", "Hf", "Hf", "Hf", "Hf", "Hf", "N", "N", "N", "N", "N", "N", "N", "N", "N", "N", "N", "N", "N", "N", "N", "N"], "positions_A": [[-20.855, 0.593, 23.696], [-20.879, 2.84, 22.349], [-21.136, 2.99, 19.789], [-19.101, 1.769, 18.283], [-21.03, 0.658, 16.706], [-16.8, 0.577, 23.567], [-16.832, 2.912, 22.349], [-17.118, 2.991, 19.797], [-15.184, 1.893, 18.201], [-17.208, 0.786, 16.52], [-18.888, 4.052, 23.539], [-18.854, 6.421, 22.399], [-19.167, 6.447, 19.861], [-17.142, 5.388, 18.132], [-19.11, 4.148, 16.638], [-12.72, 0.768, 23.452], [-12.846, 2.979, 22.039], [-12.936, 2.939, 19.499], [-10.533, 1.637, 17.078], [-13.462, 0.593, 16.663], [-14.766, 4.099, 23.449], [-14.733, 6.476, 22.324], [-15.131, 6.518, 19.772], [-13.14, 5.378, 18.273], [-15.106, 4.085, 16.637], [-8.83, 0.512, 23.442], [-8.789, 2.881, 22.294], [-9.174, 2.632, 19.77], [-6.9, 1.623, 18.485], [-8.248, -0.265, 16.507], [-10.87, 4.107, 23.349], [-10.856, 6.434, 22.143], [-10.992, 6.556, 19.586], [-9.086, 4.994, 18.466], [-11.281, 4.649, 16.493], [-4.772, 0.476, 23.326], [-4.794, 2.826, 22.181], [-5.02, 3.129, 19.664], [-2.951, 1.811, 18.291], [-4.848, 1.011, 16.528], [-6.763, 3.998, 23.516], [-6.845, 6.283, 22.212], [-6.827, 6.18, 19.635], [-5.38, 5.158, 17.104], [-7.866, 3.278, 16.619], [-0.823, 0.52, 23.411], [-0.655, 2.923, 22.336], [-0.913, 2.938, 19.761], [1.074, 1.796, 18.152], [-0.786, 0.598, 16.605], [-2.8, 4.04, 23.39], [-2.75, 6.32, 22.064], [-3.098, 6.294, 19.555], [-0.945, 5.304, 18.249], [-2.492, 4.159, 16.44], [-2.765, 5.643, 14.039], [-1.411, 2.844, 14.184], [-0.013, 0.005, 14.04], [-5.554, 4.337, 13.95], [-4.18, 1.494, 14.023], [-8.308, 3.054, 14.03], [-6.938, 0.201, 14.142], [-12.433, 4.592, 14.041], [-11.073, 1.745, 13.946], [-9.692, -1.084, 14.328], [-15.22, 3.307, 14.045], [-13.84, 0.452, 14.04], [-17.984, 1.954, 14.08], [-16.612, -0.842, 14.011], [-20.778, 0.646, 14.033], [-19.373, -2.197, 14.041], [-21.472, -1.421, 13.888], [-20.089, 2.707, 13.868], [-18.705, -0.121, 13.861], [-2.111, 0.764, 13.838], [-0.694, 4.906, 13.838], [-4.843, -0.589, 13.836], [-3.501, 3.564, 13.802], [-9.006, 0.981, 13.825], [-7.619, 5.122, 13.827], [-6.244, 2.278, 13.819], [-11.745, -0.313, 13.85], [-10.355, 3.816, 13.81], [-14.518, -1.597, 13.852], [-13.135, 2.533, 13.872], [-17.296, 4.039, 13.875], [-15.884, 1.228, 13.838], [-2.077, 0.763, 11.613], [-0.692, 4.905, 11.613], [-21.461, -1.417, 11.613], [-4.846, -0.545, 11.613], [-3.461, 3.597, 11.613], [-7.615, 5.123, 11.613], [-6.231, 2.289, 11.613], [-11.769, -0.327, 11.613], [-10.384, 3.815, 11.613], [-9.0, 0.981, 11.613], [-14.538, -1.635, 11.613], [-13.153, 2.507, 11.613], [-17.307, 4.033, 11.613], [-15.922, 1.199, 11.613], [-20.076, 2.725, 11.613], [-18.692, -0.109, 11.613], [-20.768, 0.654, 11.794], [-19.384, -2.18, 11.794], [-17.999, 1.962, 11.794], [-1.385, 2.834, 11.794], [0.0, 0.0, 11.794], [-4.154, 1.526, 11.794], [-2.769, 5.668, 11.794], [-8.307, 3.052, 11.794], [-6.923, 0.218, 11.794], [-5.538, 4.36, 11.794], [-11.076, 1.744, 11.794], [-9.692, -1.09, 11.794], [-13.846, 0.436, 11.794], [-12.461, 4.578, 11.794], [-16.615, -0.872, 11.794], [-15.23, 3.27, 11.794], [-1.385, 2.834, 9.447], [0.0, 0.0, 9.447], [-20.768, 0.654, 9.447], [-4.154, 1.526, 9.447], [-2.769, 5.668, 9.447], [-6.923, 0.218, 9.447], [-5.538, 4.36, 9.447], [-11.076, 1.744, 9.447], [-9.692, -1.09, 9.447], [-8.307, 3.052, 9.447], [-13.846, 0.436, 9.447], [-12.461, 4.578, 9.447], [-16.615, -0.872, 9.447], [-15.23, 3.27, 9.447], [-19.384, -2.18, 9.447], [-17.999, 1.962, 9.447], [-20.076, 2.725, 9.296], [-18.692, -0.109, 9.296], [-17.307, 4.033, 9.296], [-0.692, 4.905, 9.296], [-21.461, -1.417, 9.296], [-3.461, 3.597, 9.296], [-2.077, 0.763, 9.296], [-7.615, 5.123, 9.296], [-6.231, 2.289, 9.296], [-4.846, -0.545, 9.296], [-10.384, 3.815, 9.296], [-9.0, 0.981, 9.296], [-13.153, 2.507, 9.296], [-11.769, -0.327, 9.296], [-15.922, 1.199, 9.296], [-14.538, -1.635, 9.296], [-0.692, 4.905, 7.201], [-21.461, -1.417, 7.201], [-20.076, 2.725, 7.201], [-3.461, 3.597, 7.201], [-2.077, 0.763, 7.201], [-6.231, 2.289, 7.201], [-4.846, -0.545, 7.201], [-10.384, 3.815, 7.201], [-9.0, 0.981, 7.201], [-7.615, 5.123, 7.201], [-13.153, 2.507, 7.201], [-11.769, -0.327, 7.201], [-15.922, 1.199, 7.201], [-14.538, -1.635, 7.201], [-18.692, -0.109, 7.201], [-17.307, 4.033, 7.201], [-19.384, -2.18, 7.021], [-17.999, 1.962, 7.021], [-16.615, -0.872, 7.021], [-22.153, -3.488, 7.021], [-20.768, 0.654, 7.021], [-2.769, 5.668, 7.021], [-1.385, 2.834, 7.021], [-6.923, 0.218, 7.021], [-5.538, 4.36, 7.021], [-4.154, 1.526, 7.021], [-9.692, -1.09, 7.021], [-8.307, 3.052, 7.021], [-12.461, 4.578, 7.021], [-11.076, 1.744, 7.021], [-15.23, 3.27, 7.021], [-13.846, 0.436, 7.021]]}}, {"contact_thickness": "5 planes", "contact_strains": [-0.0106, -0.0421], "area_A2": 154.55, "weight": 0.5, "values": {"electron_barrier_eV": -0.614, "hole_barrier_eV": 2.151, "work_function_of_slab_underside_eV": 2.294, "vacuum_level_change_on_adding_sheet_eV": 1.565, "rigid_work_of_separation_J_per_m2": 2.46, "spacing_between_outer_planes_A": 2.677}, "largest_force_eV_per_A": 0.05, "structure_from_learned_potential": {"cell_A": [[0.0, 6.976, 0.0], [-22.153, -3.488, 0.0], [0.0, 0.0, 32.963]], "symbols": ["Se", "In", "Se", "In", "Se", "Se", "In", "Se", "In", "Se", "Se", "In", "Se", "In", "Se", "Se", "In", "Se", "In", "Se", "Se", "In", "Se", "In", "Se", "Se", "In", "Se", "In", "Se", "Se", "In", "Se", "In", "Se", "Se", "In", "Se", "In", "Se", "Se", "In", "Se", "In", "Se", "Se", "In", "Se", "In", "Se", "Se", "In", "Se", "In", "Se", "Hf", "Hf", "Hf", "Hf", "Hf", "Hf", "Hf", "Hf", "Hf", "Hf", "Hf", "Hf", "Hf", "Hf", "Hf", "Hf", "N", "N", "N", "N", "N", "N", "N", "N", "N", "N", "N", "N", "N", "N", "N", "N", "Hf", "Hf", "Hf", "Hf", "Hf", "Hf", "Hf", "Hf", "Hf", "Hf", "Hf", "Hf", "Hf", "Hf", "Hf", "Hf", "N", "N", "N", "N", "N", "N", "N", "N", "N", "N", "N", "N", "N", "N", "N", "N", "Hf", "Hf", "Hf", "Hf", "Hf", "Hf", "Hf", "Hf", "Hf", "Hf", "Hf", "Hf", "Hf", "Hf", "Hf", "Hf", "N", "N", "N", "N", "N", "N", "N", "N", "N", "N", "N", "N", "N", "N", "N", "N", "Hf", "Hf", "Hf", "Hf", "Hf", "Hf", "Hf", "Hf", "Hf", "Hf", "Hf", "Hf", "Hf", "Hf", "Hf", "Hf", "N", "N", "N", "N", "N", "N", "N", "N", "N", "N", "N", "N", "N", "N", "N", "N", "Hf", "Hf", "Hf", "Hf", "Hf", "Hf", "Hf", "Hf", "Hf", "Hf", "Hf", "Hf", "Hf", "Hf", "Hf", "Hf", "N", "N", "N", "N", "N", "N", "N", "N", "N", "N", "N", "N", "N", "N", "N", "N"], "positions_A": [[-28.68, 2.925, 25.963], [-28.686, 5.254, 24.752], [-28.702, 5.366, 22.192], [-26.765, 4.25, 20.478], [-28.731, 3.084, 19.056], [-24.598, 2.913, 25.806], [-24.66, 5.265, 24.676], [-24.773, 5.359, 22.118], [-22.791, 4.225, 20.563], [-24.844, 2.938, 19.054], [-26.653, 6.422, 25.935], [-26.683, 8.744, 24.71], [-26.74, 8.889, 22.147], [-24.777, 7.732, 20.577], [-26.812, 6.563, 19.047], [-20.674, 2.968, 25.71], [-20.59, 5.263, 24.44], [-20.624, 5.399, 21.894], [-18.634, 3.925, 20.779], [-20.936, 3.593, 18.806], [-22.583, 6.488, 25.666], [-22.649, 8.801, 24.39], [-22.566, 8.777, 21.859], [-20.334, 7.544, 19.441], [-23.157, 6.415, 19.0], [-16.567, 2.954, 25.768], [-16.617, 5.281, 24.528], [-16.437, 5.103, 21.984], [-14.839, 3.983, 19.366], [-17.562, 2.181, 18.954], [-18.625, 6.401, 25.779], [-18.608, 8.761, 24.612], [-18.699, 8.549, 22.089], [-16.472, 7.467, 20.677], [-17.88, 5.655, 18.833], [-12.619, 2.982, 25.706], [-12.537, 5.28, 24.412], [-12.648, 5.281, 21.882], [-10.493, 4.271, 20.543], [-12.021, 2.962, 18.84], [-14.549, 6.434, 25.668], [-14.613, 8.754, 24.454], [-14.564, 8.968, 21.918], [-12.465, 7.726, 20.609], [-14.318, 6.872, 18.956], [-8.563, 2.925, 25.945], [-8.532, 5.25, 24.729], [-8.523, 5.383, 22.17], [-6.553, 4.206, 20.588], [-8.446, 3.053, 19.097], [-10.608, 6.4, 25.828], [-10.558, 8.744, 24.68], [-10.486, 8.872, 22.115], [-8.502, 7.717, 20.529], [-10.344, 6.484, 19.03], [-2.757, 5.715, 16.327], [-1.372, 2.858, 16.353], [0.034, 0.016, 16.323], [-5.517, 4.351, 16.268], [-4.15, 1.557, 16.254], [-8.309, 3.051, 16.334], [-6.906, 0.196, 16.31], [-12.464, 4.543, 16.298], [-11.106, 1.76, 16.371], [-9.715, -1.064, 16.321], [-15.248, 3.247, 16.226], [-13.878, 0.399, 16.336], [-17.989, 1.957, 16.324], [-16.642, -0.898, 16.355], [-20.764, 0.66, 16.208], [-19.385, -2.182, 16.684], [-21.42, -1.4, 16.184], [-20.03, 2.73, 16.14], [-18.716, -0.118, 16.156], [-2.046, 0.798, 16.211], [-0.671, 4.933, 16.245], [-4.827, -0.535, 16.238], [-3.423, 3.629, 16.216], [-9.007, 0.987, 16.245], [-7.622, 5.116, 16.246], [-6.238, 2.281, 16.241], [-11.8, -0.331, 16.212], [-10.376, 3.826, 16.2], [-14.555, -1.673, 16.198], [-13.202, 2.475, 16.158], [-17.334, 4.021, 16.145], [-15.936, 1.176, 16.191], [-2.077, 0.763, 13.952], [-0.692, 4.905, 13.952], [-21.461, -1.417, 13.952], [-4.846, -0.545, 13.952], [-3.461, 3.597, 13.952], [-7.615, 5.123, 13.952], [-6.231, 2.289, 13.952], [-11.769, -0.327, 13.952], [-10.384, 3.815, 13.952], [-9.0, 0.981, 13.952], [-14.538, -1.635, 13.952], [-13.153, 2.507, 13.952], [-17.307, 4.033, 13.952], [-15.922, 1.199, 13.952], [-20.076, 2.725, 13.952], [-18.692, -0.109, 13.952], [-20.768, 0.654, 14.056], [-19.384, -2.18, 14.056], [-17.999, 1.962, 14.056], [-1.385, 2.834, 14.056], [0.0, 0.0, 14.056], [-4.154, 1.526, 14.056], [-2.769, 5.668, 14.056], [-8.307, 3.052, 14.056], [-6.923, 0.218, 14.056], [-5.538, 4.36, 14.056], [-11.076, 1.744, 14.056], [-9.692, -1.09, 14.056], [-13.846, 0.436, 14.056], [-12.461, 4.578, 14.056], [-16.615, -0.872, 14.056], [-15.23, 3.27, 14.056], [-1.385, 2.834, 11.712], [0.0, 0.0, 11.712], [-20.768, 0.654, 11.712], [-4.154, 1.526, 11.712], [-2.769, 5.668, 11.712], [-6.923, 0.218, 11.712], [-5.538, 4.36, 11.712], [-11.076, 1.744, 11.712], [-9.692, -1.09, 11.712], [-8.307, 3.052, 11.712], [-13.846, 0.436, 11.712], [-12.461, 4.578, 11.712], [-16.615, -0.872, 11.712], [-15.23, 3.27, 11.712], [-19.384, -2.18, 11.712], [-17.999, 1.962, 11.712], [-20.076, 2.725, 11.663], [-18.692, -0.109, 11.663], [-17.307, 4.033, 11.663], [-0.692, 4.905, 11.663], [-21.461, -1.417, 11.663], [-3.461, 3.597, 11.663], [-2.077, 0.763, 11.663], [-7.615, 5.123, 11.663], [-6.231, 2.289, 11.663], [-4.846, -0.545, 11.663], [-10.384, 3.815, 11.663], [-9.0, 0.981, 11.663], [-13.153, 2.507, 11.663], [-11.769, -0.327, 11.663], [-15.922, 1.199, 11.663], [-14.538, -1.635, 11.663], [-0.692, 4.905, 9.408], [-21.461, -1.417, 9.408], [-20.076, 2.725, 9.408], [-3.461, 3.597, 9.408], [-2.077, 0.763, 9.408], [-6.231, 2.289, 9.408], [-4.846, -0.545, 9.408], [-10.384, 3.815, 9.408], [-9.0, 0.981, 9.408], [-7.615, 5.123, 9.408], [-13.153, 2.507, 9.408], [-11.769, -0.327, 9.408], [-15.922, 1.199, 9.408], [-14.538, -1.635, 9.408], [-18.692, -0.109, 9.408], [-17.307, 4.033, 9.408], [-19.384, -2.18, 9.415], [-17.999, 1.962, 9.415], [-16.615, -0.872, 9.415], [-22.153, -3.488, 9.415], [-20.768, 0.654, 9.415], [-2.769, 5.668, 9.415], [-1.385, 2.834, 9.415], [-6.923, 0.218, 9.415], [-5.538, 4.36, 9.415], [-4.154, 1.526, 9.415], [-9.692, -1.09, 9.415], [-8.307, 3.052, 9.415], [-12.461, 4.578, 9.415], [-11.076, 1.744, 9.415], [-15.23, 3.27, 9.415], [-13.846, 0.436, 9.415], [0.0, 0.0, 7.233], [-20.768, 0.654, 7.233], [-19.384, -2.18, 7.233], [-2.769, 5.668, 7.233], [-1.385, 2.834, 7.233], [-5.538, 4.36, 7.233], [-4.154, 1.526, 7.233], [-9.692, -1.09, 7.233], [-8.307, 3.052, 7.233], [-6.923, 0.218, 7.233], [-12.461, 4.578, 7.233], [-11.076, 1.744, 7.233], [-15.23, 3.27, 7.233], [-13.846, 0.436, 7.233], [-17.999, 1.962, 7.233], [-16.615, -0.872, 7.233], [-18.692, -0.109, 7.0], [-17.307, 4.033, 7.0], [-15.922, 1.199, 7.0], [-21.461, -1.417, 7.0], [-20.076, 2.725, 7.0], [-2.077, 0.763, 7.0], [-0.692, 4.905, 7.0], [-6.231, 2.289, 7.0], [-4.846, -0.545, 7.0], [-3.461, 3.597, 7.0], [-9.0, 0.981, 7.0], [-7.615, 5.123, 7.0], [-11.769, -0.327, 7.0], [-10.384, 3.815, 7.0], [-14.538, -1.635, 7.0], [-13.153, 2.507, 7.0]]}, "structure_after_dft": {"cell_A": [[0.0, 6.976, 0.0], [-22.153, -3.488, 0.0], [0.0, 0.0, 32.963]], "symbols": ["Se", "In", "Se", "In", "Se", "Se", "In", "Se", "In", "Se", "Se", "In", "Se", "In", "Se", "Se", "In", "Se", "In", "Se", "Se", "In", "Se", "In", "Se", "Se", "In", "Se", "In", "Se", "Se", "In", "Se", "In", "Se", "Se", "In", "Se", "In", "Se", "Se", "In", "Se", "In", "Se", "Se", "In", "Se", "In", "Se", "Se", "In", "Se", "In", "Se", "Hf", "Hf", "Hf", "Hf", "Hf", "Hf", "Hf", "Hf", "Hf", "Hf", "Hf", "Hf", "Hf", "Hf", "Hf", "Hf", "N", "N", "N", "N", "N", "N", "N", "N", "N", "N", "N", "N", "N", "N", "N", "N", "Hf", "Hf", "Hf", "Hf", "Hf", "Hf", "Hf", "Hf", "Hf", "Hf", "Hf", "Hf", "Hf", "Hf", "Hf", "Hf", "N", "N", "N", "N", "N", "N", "N", "N", "N", "N", "N", "N", "N", "N", "N", "N", "Hf", "Hf", "Hf", "Hf", "Hf", "Hf", "Hf", "Hf", "Hf", "Hf", "Hf", "Hf", "Hf", "Hf", "Hf", "Hf", "N", "N", "N", "N", "N", "N", "N", "N", "N", "N", "N", "N", "N", "N", "N", "N", "Hf", "Hf", "Hf", "Hf", "Hf", "Hf", "Hf", "Hf", "Hf", "Hf", "Hf", "Hf", "Hf", "Hf", "Hf", "Hf", "N", "N", "N", "N", "N", "N", "N", "N", "N", "N", "N", "N", "N", "N", "N", "N", "Hf", "Hf", "Hf", "Hf", "Hf", "Hf", "Hf", "Hf", "Hf", "Hf", "Hf", "Hf", "Hf", "Hf", "Hf", "Hf", "N", "N", "N", "N", "N", "N", "N", "N", "N", "N", "N", "N", "N", "N", "N", "N"], "positions_A": [[-28.664, 2.918, 25.866], [-28.667, 5.272, 24.707], [-28.72, 5.384, 22.155], [-26.749, 4.31, 20.377], [-28.753, 3.103, 19.011], [-24.557, 2.963, 25.766], [-24.583, 5.329, 24.648], [-24.768, 5.426, 22.082], [-22.776, 4.307, 20.55], [-24.766, 2.986, 18.998], [-26.629, 6.4, 25.91], [-26.623, 8.726, 24.664], [-26.737, 8.957, 22.1], [-24.787, 7.788, 20.535], [-26.818, 6.686, 18.943], [-20.654, 3.013, 25.67], [-20.604, 5.327, 24.425], [-20.609, 5.467, 21.878], [-18.679, 3.93, 20.752], [-20.911, 3.57, 18.83], [-22.526, 6.59, 25.702], [-22.629, 8.847, 24.353], [-22.563, 8.843, 21.828], [-20.15, 7.567, 19.366], [-23.098, 6.493, 18.998], [-16.556, 2.949, 25.739], [-16.594, 5.267, 24.491], [-16.442, 5.105, 21.945], [-14.842, 4.024, 19.379], [-17.533, 2.2, 18.945], [-18.592, 6.417, 25.737], [-18.605, 8.776, 24.578], [-18.724, 8.543, 22.051], [-16.468, 7.487, 20.673], [-17.834, 5.652, 18.843], [-12.615, 2.986, 25.676], [-12.539, 5.273, 24.375], [-12.666, 5.298, 21.851], [-10.494, 4.292, 20.531], [-12.039, 3.018, 18.836], [-14.54, 6.428, 25.638], [-14.594, 8.753, 24.431], [-14.575, 8.993, 21.898], [-12.465, 7.756, 20.563], [-14.336, 6.875, 18.947], [-8.546, 2.939, 25.94], [-8.524, 5.236, 24.681], [-8.528, 5.41, 22.121], [-6.526, 4.222, 20.582], [-8.446, 3.094, 19.085], [-10.613, 6.405, 25.765], [-10.523, 8.768, 24.649], [-10.489, 8.893, 22.077], [-8.494, 7.748, 20.49], [-10.363, 6.517, 19.026], [-2.755, 5.704, 16.326], [-1.382, 2.852, 16.345], [0.039, 0.015, 16.301], [-5.513, 4.346, 16.296], [-4.153, 1.55, 16.245], [-8.308, 3.052, 16.327], [-6.912, 0.2, 16.311], [-12.464, 4.549, 16.282], [-11.107, 1.763, 16.334], [-9.713, -1.07, 16.306], [-15.246, 3.248, 16.227], [-13.875, 0.403, 16.328], [-18.0, 1.968, 16.311], [-16.654, -0.9, 16.314], [-20.77, 0.65, 16.216], [-19.391, -2.174, 16.755], [-21.419, -1.414, 16.218], [-20.039, 2.748, 16.17], [-18.714, -0.131, 16.178], [-2.051, 0.796, 16.219], [-0.677, 4.931, 16.247], [-4.831, -0.543, 16.249], [-3.424, 3.623, 16.22], [-9.007, 0.988, 16.264], [-7.619, 5.11, 16.249], [-6.241, 2.281, 16.247], [-11.801, -0.327, 16.237], [-10.378, 3.823, 16.221], [-14.556, -1.667, 16.226], [-13.197, 2.472, 16.192], [-17.349, 4.031, 16.185], [-15.934, 1.174, 16.213], [-2.077, 0.763, 13.986], [-0.692, 4.905, 13.986], [-21.461, -1.417, 13.986], [-4.846, -0.545, 13.986], [-3.461, 3.597, 13.986], [-7.615, 5.123, 13.986], [-6.231, 2.289, 13.986], [-11.769, -0.327, 13.986], [-10.384, 3.815, 13.986], [-9.0, 0.981, 13.986], [-14.538, -1.635, 13.986], [-13.153, 2.507, 13.986], [-17.307, 4.033, 13.986], [-15.922, 1.199, 13.986], [-20.076, 2.725, 13.986], [-18.692, -0.109, 13.986], [-20.768, 0.654, 14.035], [-19.384, -2.18, 14.035], [-17.999, 1.962, 14.035], [-1.385, 2.834, 14.035], [0.0, 0.0, 14.035], [-4.154, 1.526, 14.035], [-2.769, 5.668, 14.035], [-8.307, 3.052, 14.035], [-6.923, 0.218, 14.035], [-5.538, 4.36, 14.035], [-11.076, 1.744, 14.035], [-9.692, -1.09, 14.035], [-13.846, 0.436, 14.035], [-12.461, 4.578, 14.035], [-16.615, -0.872, 14.035], [-15.23, 3.27, 14.035], [-1.385, 2.834, 11.722], [0.0, 0.0, 11.722], [-20.768, 0.654, 11.722], [-4.154, 1.526, 11.722], [-2.769, 5.668, 11.722], [-6.923, 0.218, 11.722], [-5.538, 4.36, 11.722], [-11.076, 1.744, 11.722], [-9.692, -1.09, 11.722], [-8.307, 3.052, 11.722], [-13.846, 0.436, 11.722], [-12.461, 4.578, 11.722], [-16.615, -0.872, 11.722], [-15.23, 3.27, 11.722], [-19.384, -2.18, 11.722], [-17.999, 1.962, 11.722], [-20.076, 2.725, 11.683], [-18.692, -0.109, 11.683], [-17.307, 4.033, 11.683], [-0.692, 4.905, 11.683], [-21.461, -1.417, 11.683], [-3.461, 3.597, 11.683], [-2.077, 0.763, 11.683], [-7.615, 5.123, 11.683], [-6.231, 2.289, 11.683], [-4.846, -0.545, 11.683], [-10.384, 3.815, 11.683], [-9.0, 0.981, 11.683], [-13.153, 2.507, 11.683], [-11.769, -0.327, 11.683], [-15.922, 1.199, 11.683], [-14.538, -1.635, 11.683], [-0.692, 4.905, 9.403], [-21.461, -1.417, 9.403], [-20.076, 2.725, 9.403], [-3.461, 3.597, 9.403], [-2.077, 0.763, 9.403], [-6.231, 2.289, 9.403], [-4.846, -0.545, 9.403], [-10.384, 3.815, 9.403], [-9.0, 0.981, 9.403], [-7.615, 5.123, 9.403], [-13.153, 2.507, 9.403], [-11.769, -0.327, 9.403], [-15.922, 1.199, 9.403], [-14.538, -1.635, 9.403], [-18.692, -0.109, 9.403], [-17.307, 4.033, 9.403], [-19.384, -2.18, 9.456], [-17.999, 1.962, 9.456], [-16.615, -0.872, 9.456], [-22.153, -3.488, 9.456], [-20.768, 0.654, 9.456], [-2.769, 5.668, 9.456], [-1.385, 2.834, 9.456], [-6.923, 0.218, 9.456], [-5.538, 4.36, 9.456], [-4.154, 1.526, 9.456], [-9.692, -1.09, 9.456], [-8.307, 3.052, 9.456], [-12.461, 4.578, 9.456], [-11.076, 1.744, 9.456], [-15.23, 3.27, 9.456], [-13.846, 0.436, 9.456], [0.0, 0.0, 7.254], [-20.768, 0.654, 7.254], [-19.384, -2.18, 7.254], [-2.769, 5.668, 7.254], [-1.385, 2.834, 7.254], [-5.538, 4.36, 7.254], [-4.154, 1.526, 7.254], [-9.692, -1.09, 7.254], [-8.307, 3.052, 7.254], [-6.923, 0.218, 7.254], [-12.461, 4.578, 7.254], [-11.076, 1.744, 7.254], [-15.23, 3.27, 7.254], [-13.846, 0.436, 7.254], [-17.999, 1.962, 7.254], [-16.615, -0.872, 7.254], [-18.692, -0.109, 7.028], [-17.307, 4.033, 7.028], [-15.922, 1.199, 7.028], [-21.461, -1.417, 7.028], [-20.076, 2.725, 7.028], [-2.077, 0.763, 7.028], [-0.692, 4.905, 7.028], [-6.231, 2.289, 7.028], [-4.846, -0.545, 7.028], [-3.461, 3.597, 7.028], [-9.0, 0.981, 7.028], [-7.615, 5.123, 7.028], [-11.769, -0.327, 7.028], [-10.384, 3.815, 7.028], [-14.538, -1.635, 7.028], [-13.153, 2.507, 7.028]]}}], "notes_on_the_results": {"notes": ["in the second cell, the contact's top atoms have rearranged, by up to 0.43 Å over the learned potential's relaxation and DFT's, while the slab's underside was held flat, so the barriers and the step in the vacuum level include any change that this makes in the contact", "the sheet is polar, so its ionisation energy and affinity are those of the side that faces the contact; on the free sheet's far side the vacuum level differs from that side's by −1.36 eV, in r²SCAN", "in the slab's own method the sheet's conduction edge lies at −0.69 eV from the Fermi level, so with 0.1 eV of smearing electrons enter that band and hold the Fermi level there; the electron barrier uses HSE06's edge with its spin–orbit shift, which lies at +0.13 eV from that one", "a bond in the sheet has changed by over 10%, so the barriers only say where the free sheet's edges would lie"]}, "run_times": ["starting structure from the learned potential PET-MAD, 2 runs (183 to 215 atoms): 196 to 229 s each on 16 vCPUs (AMD EPYC).", "r²SCAN+rVV10 relaxation in our DFT code, 2 runs (183 to 215 atoms): 5,421 to 6,528 s each on 60 vCPUs (AMD EPYC, Intel Xeon).", "r²SCAN+rVV10 single point in our DFT code, 2 runs (183 to 215 atoms): 766 to 1,352 s each on 60 vCPUs (AMD EPYC).", "r²SCAN+rVV10 single points on the whole and its two parts in our DFT code, 2 runs (183 to 215 atoms): 1,152 to 1,523 s each on 60 vCPUs (AMD EPYC)."]}